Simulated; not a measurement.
{"formula": "HfNbRu2", "space_group": "P4/mmm", "property": "Bader charges", "method": {"name": "r²SCAN, with Bader's analysis of the density", "program": "our DFT code", "known_error": "In our tests on over 100 crystals, our DFT code's and VASP's mean charges of an element differed by 0.01 e in the median, and by about 0.3 e at most, in perchlorates, where our DFT code's match a calculation with all the electrons."}, "notes": ["A Bader charge is not an oxidation state: in a salt it's usually smaller, and in an alloy it also counts how the atoms share the space.", "Our own script averages the atoms' charges, and gives any maximum of the density on a bond between two like atoms of a non-metal or metalloid to those atoms.", "Electrons between the atoms, as in an electride, count as an atom's unless the density has a maximum there.", "The values leave out spin–orbit coupling."], "caution": "The crystal's structure or ground state is in some doubt; see the notes after the results.", "values": {"mean_charges_e": {"Hf": 1.55, "Nb": 1.13, "Ru": -1.34}, "mean_basin_volumes_Å3": {"Hf": 12.6, "Nb": 13.6, "Ru": 19.4}}, "structure": {"cell": {"a": 3.177, "c": 6.448}, "sites": [["Hf", "1a", 0, 0, 0], ["Nb", "1b", 0, 0, 0.5], ["Ru", "2h", 0.5, 0.5, 0.2525]], "relaxed_in": "r²SCAN", "starting_structure": "a calculated one from the Alexandria database"}, "ground_state": {"method": "r²SCAN", "program": "our DFT code", "energy_above_hull_meV_per_atom": 54, "magnetic_order": "ferromagnetic", "kind_of_order_is_decided_in_this_method": false}, "notes_on_the_results": {"notes": ["The remaining notes are on the crystal's structure and ground state.", "The magnetic order is undecided, since the lowest states are too close to rank with confidence. DFT often gives a metal weak moments that the real one lacks, so this one's may not be real."]}, "run_times": {"this_property": ["Our DFT code, r²SCAN single point with Bader charges (4 atoms, 3,150 k-points, spin-polarised): 2.2 min on 4 vCPUs (Intel Xeon)."]}}